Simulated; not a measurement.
{"formula": "Tl2VBr5", "space_group": "Cmcm", "property": "magnetic ground state among collinear orders", "method": {"name": "r²SCAN+U+rVV10 (U = 1 eV on V)", "program": "dft", "known_error": "On oxides and halides with a U in our tests, it told rightly whether a magnet has a net moment or is an antiferromagnet in 158 of 184, missed measured ordered moments by 0.3 μB on average, and gave an order to 10 of 11 that really have none. Its competing phases and elements may have used any of our builds. Put on one zero, their energies agreed within 0.13 meV per atom in nine of ten, but about one magnetic run in fifty ended in another state."}, "notes": ["The moments are spins alone, and a site's is that within a sphere whose radius is about 0.4 of its atom's shortest bond.", "The values with spin–orbit coupling rest on a further run, with no atom moved and the spins started along c. All the others leave it out.", "In our tests on five chlorides and bromides, the gap in r²SCAN with a U was up to 1.5 eV too narrow."], "caution": "Some of these results are doubtful; see the notes after them.", "structure": {"cell": {"a": 11.432, "b": 8.936, "c": 10.033}, "sites": [["Tl", "8g", 0.2294, 0.247, 0.25], ["V", "4a", 0, 0, 0], ["Br", "4c", 0, 0.9144, 0.25], ["Br", "8e", 0.2225, 0, 0], ["Br", "8f", 0, 0.2739, 0.055]], "relaxed_in": "r²SCAN+U+rVV10 (U = 1 eV on V)", "starting_structure": "a calculated one, made by putting other elements into a structure from the Materials Project or the Crystallography Open Database and relaxing it with the learned potential PET-OMat"}, "values": {"magnetic_order": "antiferromagnetic", "kind_of_order_is_decided_in_this_method": true, "net_moment_μB_per_formula_unit": 0.0, "site_moments_μB": {"V": [1.86, -1.86]}, "with_spin_orbit": {"sizes_of_spin_moments_μB": {"V": 1.86}}, "without_it_on_the_same_k_points": {"sizes_of_spin_moments_μB": {"V": 1.86}}, "list_of_orders": [{"order": "the ground state's order (spins opposed in all of the V–V pairs at 5.02 Å and all at 7.25 Å)", "energy_meV_per_magnetic_atom": -1.4}, {"order": "spins opposed in all of the V–V pairs at 5.02 Å and half at 7.25 Å", "energy_meV_per_magnetic_atom": -0.7}, {"order": "spins opposed in half of the V–V pairs at 5.02 Å and all at 7.25 Å", "energy_meV_per_magnetic_atom": -0.1}, {"order": "spins opposed in all of the V–V pairs at 5.02 Å and none at 7.25 Å", "energy_meV_per_magnetic_atom": -0.1}, {"order": "parallel spins", "energy_meV_per_magnetic_atom": 0}]}, "ground_state": {"method": "r²SCAN+U+rVV10", "program": "dft", "energy_above_hull_meV_per_atom": 27}, "notes_on_the_results": {"notes": ["By their coarse meshes of k-points, the list's energies can be several meV off.", "Spins are opposed in all of the V–V pairs at 5.02 Å and in all at 7.25 Å. The spins form alternating (101) layers, 3.8 Å apart. The pairs that Br bridges at over 140° are V–Br–V at 5.02 Å (146°), all opposed.", "This is the lowest state found from 15 collinear starts. The list's distances and energies, per V, are from rougher runs with fewer k-points, on the structure relaxed from parallel spins. With the full k-points, and relaxed only where that promised a gain, this state lies 1.4 meV per V below parallel spins. Relaxing this order promised next to no gain, so its structure is the one to which the parallel start relaxed. The list leaves out further states, from +0.1 up.", "The electrons with a U may settle in several states, and this is the lowest that a search found in this cell."]}}